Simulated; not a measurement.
{"material": "amorphous Ba₀.₇Mg₀.₃O₁ on 4H-SiC", "family": "amorphous insulators on GaN and silicon carbide", "design": {"channel": "4H-SiC", "host": "Ba", "guest": "Mg", "share": 0.3, "nitrogen": 0}, "what": "one cell of amorphous Ba₀.₇Mg₀.₃O₁", "formula": "Ba35Mg15O50", "method": "Quenched from the melt with the learned potential PET-MAD, which also gave the vibrations, and relaxed with its cell in r²SCAN (our DFT code). The gap with vibrations is from one snapshot, so its difference from the gap at rest is noisy. A gap is at Γ. It passes over one filled level for every 20 anions, and up to as many empty ones that are spread over fewer than ten atoms. Our DFT code is version 0.2.0, and VASP is version 6.6.1, in our patched build r10. PET-MAD gives forces in two ways, as the gradient of its energy and by a quicker direct prediction, which needn't agree with it. This cell was quenched with the gradient, and the glasses in the method's own check against measurements with the direct forces. The optical permittivity is from r²SCAN in VASP.", "check_against_measurements": {"summary": "Barriers for holes were compared with 18 photoemission values from three groups, mostly of simple oxides on GaN. A change of insulator within one group's values was 0.63 eV off, against 1.03 eV for predicting no change, but among the metal oxides alone it was hardly better than predicting no change. Barriers for electrons failed the same check (1.6 eV off, no better than no change), and oxynitrides, the interface's own dipole and the other properties are unchecked.", "properties": {"barrier for holes": {"bar": "missed, with an error in a change of 0.63 eV, where 0.5 was allowed and predicting no change gives 1.03", "least_change_taken_as_resolved": "0.65 eV"}}, "failed": {"barrier for electrons": "an error in a change of 1.63 eV, against a bar of 0.50 and 1.60 for predicting no change"}}, "known_limit": "Against 12 measured cases on GaN and SiC, ten of this method's conduction edges were within about 0.8 eV, as often high as low. MgO's was about 3 eV too low, and that of an oxide of Al and Ti 1.5 eV too high. So a change in the barrier for electrons between insulators was no better than predicting none.", "caveats": ["By our own rule, a cell is partly crystallised if its cations' strongest Bragg peak is over half a perfect crystal's. Glassy ones have 0.15 to 0.4 of it, and some lie between.", "The hybrid's gaps of these glasses can miss those of real films by about 2 eV either way. Silica's is 9.9 eV against a measured 8.9 (Afanas'ev and Stesmans, 2000), and MgO's barriers on GaN are 2.3 eV for holes and 0.1 for electrons, against a measured 1.2 and 2.8 (Supardan and colleagues, 2019)."], "quench_ps": 13.8, "partly_crystallised": false, "density_g_cm3": 4.921, "optical_permittivity_zz": 3.57, "gap_ev": {"r2scan": 2.579, "hse06": 3.48, "dielectric_dependent_pbe0": 4.438, "dielectric_dependent_pbe0_with_vibrations": 4.399}, "cations": {"Ba": {"anions_around": 5.114, "median_bond_angstrom": 2.698}, "Mg": {"anions_around": 3.933, "median_bond_angstrom": 1.976}}, "largest_force_left_ev_angstrom": 0.027, "structure_from_learned_potential": {"lattice_angstrom": [[12.649, 0.0, 0.0], [0.0, 12.649, 0.0], [0.0, 0.0, 12.649]], "sites_fractional": [["Mg", 0.4729, 0.9446, 0.0105], ["Ba", 0.7452, 0.1352, 0.7881], ["O", 0.1323, 0.0872, 0.4443], ["O", 0.4774, 0.5478, 0.9653], ["Ba", 0.3411, 0.3508, 0.9012], ["Ba", 0.0344, 0.2474, 0.0967], ["O", 0.9307, 0.6388, 0.5401], ["Ba", 0.5156, 0.6725, 0.44], ["O", 0.8799, 0.7719, 0.3233], ["O", 0.8996, 0.1518, 0.2562], ["Ba", 0.2436, 0.8007, 0.4657], ["O", 0.0276, 0.7263, 0.7744], ["Mg", 0.5553, 0.3168, 0.3835], ["O", 0.6136, 0.7257, 0.273], ["O", 0.5543, 0.7578, 0.6589], ["Ba", 0.0988, 0.5422, 0.01], ["Ba", 0.3245, 0.0828, 0.3939], ["Ba", 0.0498, 0.2721, 0.395], ["O", 0.7886, 0.7313, 0.7315], ["Ba", 0.7704, 0.5659, 0.3974], ["O", 0.3333, 0.0998, 0.6037], ["O", 0.0267, 0.699, 0.1075], ["Ba", 0.012, 0.0638, 0.8992], ["Ba", 0.0299, 0.5449, 0.2949], ["O", 0.3872, 0.0053, 0.8973], ["O", 0.0721, 0.993, 0.7248], ["Mg", 0.727, 0.8193, 0.3285], ["O", 0.966, 0.8574, 0.5843], ["O", 0.406, 0.3266, 0.0825], ["Ba", 0.5979, 0.4289, 0.8374], ["Mg", 0.5135, 0.0843, 0.8586], ["O", 0.156, 0.5152, 0.7823], ["Ba", 0.3603, 0.9373, 0.7116], ["O", 0.4231, 0.881, 0.4584], ["O", 0.2279, 0.7737, 0.6892], ["O", 0.6322, 0.2779, 0.2568], ["Mg", 0.8153, 0.3271, 0.945], ["O", 0.2406, 0.8726, 0.276], ["O", 0.6971, 0.5357, 0.6116], ["Ba", 0.6481, 0.7112, 0.0788], ["Ba", 0.2644, 0.095, 0.0486], ["Ba", 0.6647, 0.862, 0.8162], ["Ba", 0.1427, 0.1454, 0.6256], ["O", 0.4591, 0.7945, 0.0415], ["O", 0.7887, 0.6347, 0.9458], ["O", 0.1011, 0.4212, 0.1648], ["Ba", 0.8341, 0.3263, 0.586], ["O", 0.5433, 0.4733, 0.4142], ["Ba", 0.0484, 0.3515, 0.8097], ["Ba", 0.5486, 0.1859, 0.0959], ["O", 0.0862, 0.9838, 0.0583], ["O", 0.1662, 0.2411, 0.9254], ["Mg", 0.92, 0.986, 0.6631], ["Mg", 0.6919, 0.6906, 0.6224], ["O", 0.3329, 0.6275, 0.5134], ["O", 0.7871, 0.3438, 0.7928], ["Mg", 0.8897, 0.7226, 0.1786], ["Ba", 0.8454, 0.5459, 0.782], ["Ba", 0.0965, 0.5291, 0.5771], ["O", 0.1798, 0.1771, 0.2218], ["O", 0.6369, 0.2911, 0.5176], ["Mg", 0.3944, 0.6734, 0.977], ["Ba", 0.5417, 0.4588, 0.1377], ["O", 0.473, 0.4324, 0.6664], ["O", 0.8879, 0.4017, 0.3876], ["Mg", 0.0914, 0.8474, 0.6914], ["O", 0.163, 0.4402, 0.4045], ["Ba", 0.8091, 0.3377, 0.2148], ["Ba", 0.342, 0.4271, 0.4965], ["O", 0.8537, 0.1837, 0.982], ["Mg", 0.821, 0.5216, 0.0421], ["O", 0.7073, 0.4065, 0.0311], ["O", 0.4359, 0.0301, 0.1357], ["Mg", 0.1705, 0.6717, 0.8002], ["Ba", 0.9151, 0.7928, 0.9319], ["O", 0.5126, 0.239, 0.8551], ["O", 0.2512, 0.6803, 0.9329], ["Ba", 0.4878, 0.2134, 0.6378], ["O", 0.8489, 0.9639, 0.8071], ["Ba", 0.2775, 0.3438, 0.2389], ["O", 0.8472, 0.1113, 0.6032], ["O", 0.0386, 0.3364, 0.6114], ["O", 0.7258, 0.767, 0.4865], ["O", 0.804, 0.8316, 0.1026], ["O", 0.4093, 0.2668, 0.3936], ["Ba", 0.7621, 0.1272, 0.4038], ["Ba", 0.7797, 0.0233, 0.1159], ["Ba", 0.5972, 0.9273, 0.5372], ["Ba", 0.1899, 0.8166, 0.0918], ["O", 0.8301, 0.5707, 0.1875], ["Ba", 0.4585, 0.8778, 0.2541], ["Mg", 0.8887, 0.7764, 0.4732], ["O", 0.6092, 0.0146, 0.9659], ["O", 0.6799, 0.9666, 0.3333], ["Mg", 0.5915, 0.4383, 0.5617], ["Mg", 0.9223, 0.7339, 0.664], ["Ba", 0.3998, 0.6341, 0.6987], ["O", 0.5675, 0.0301, 0.7214], ["Ba", 0.0628, 0.0004, 0.28], ["O", 0.9289, 0.4324, 0.9687]]}, "structure_after_r2scan": {"lattice_angstrom": [[12.639, -0.064, -0.149], [-0.064, 12.423, 0.05], [-0.149, 0.05, 12.834]], "sites_fractional": [["Mg", 0.4696, 0.9427, 0.0141], ["Ba", 0.751, 0.1323, 0.7822], ["O", 0.115, 0.0813, 0.4366], ["O", 0.4675, 0.5475, 0.9522], ["Ba", 0.3416, 0.363, 0.8952], ["Ba", 0.034, 0.2362, 0.1005], ["O", 0.9495, 0.6376, 0.5138], ["Ba", 0.5066, 0.675, 0.4412], ["O", 0.8808, 0.8034, 0.3158], ["O", 0.8955, 0.1484, 0.2487], ["Ba", 0.24, 0.8021, 0.4686], ["O", 0.0305, 0.6939, 0.7633], ["Mg", 0.5539, 0.3194, 0.3797], ["O", 0.6135, 0.7298, 0.2745], ["O", 0.5628, 0.7438, 0.6501], ["Ba", 0.0939, 0.5368, 0.0353], ["Ba", 0.3105, 0.0869, 0.3955], ["Ba", 0.0506, 0.2753, 0.3793], ["O", 0.7993, 0.731, 0.7184], ["Ba", 0.753, 0.5634, 0.3842], ["O", 0.3132, 0.1217, 0.6052], ["O", 0.0308, 0.6973, 0.1259], ["Ba", 0.0236, 0.0681, 0.8945], ["Ba", 0.0217, 0.5539, 0.3134], ["O", 0.3843, 0.0105, 0.9026], ["O", 0.0833, 0.9778, 0.7341], ["Mg", 0.723, 0.8263, 0.3379], ["O", 0.9741, 0.8501, 0.5856], ["O", 0.4037, 0.3279, 0.0816], ["Ba", 0.5999, 0.4275, 0.838], ["Mg", 0.5178, 0.0792, 0.8618], ["O", 0.2007, 0.5038, 0.7794], ["Ba", 0.3341, 0.9552, 0.7217], ["O", 0.4165, 0.889, 0.4654], ["O", 0.2347, 0.7657, 0.7018], ["O", 0.6268, 0.3018, 0.249], ["Mg", 0.8187, 0.3287, 0.9421], ["O", 0.2401, 0.8729, 0.2836], ["O", 0.7142, 0.5261, 0.604], ["Ba", 0.6478, 0.7266, 0.0814], ["Ba", 0.2713, 0.1082, 0.0552], ["Ba", 0.6675, 0.8455, 0.8147], ["Ba", 0.113, 0.1413, 0.6141], ["O", 0.4488, 0.7918, 0.0504], ["O", 0.7665, 0.6391, 0.9361], ["O", 0.0766, 0.4114, 0.1876], ["Ba", 0.8382, 0.337, 0.5811], ["O", 0.5454, 0.4772, 0.419], ["Ba", 0.0562, 0.3649, 0.813], ["Ba", 0.5524, 0.1927, 0.0904], ["O", 0.0876, 0.9963, 0.0613], ["O", 0.1619, 0.2507, 0.9327], ["Mg", 0.9213, 0.97, 0.6711], ["Mg", 0.7, 0.6836, 0.6129], ["O", 0.3293, 0.6235, 0.5152], ["O", 0.7887, 0.3418, 0.7916], ["Mg", 0.8903, 0.734, 0.1785], ["Ba", 0.8429, 0.5447, 0.7855], ["Ba", 0.1141, 0.5308, 0.5813], ["O", 0.1859, 0.1819, 0.2293], ["O", 0.6352, 0.283, 0.5139], ["Mg", 0.3843, 0.6718, 0.9795], ["Ba", 0.5447, 0.4644, 0.133], ["O", 0.4822, 0.4286, 0.664], ["O", 0.8811, 0.4006, 0.385], ["Mg", 0.0948, 0.8304, 0.6949], ["O", 0.1662, 0.4424, 0.4093], ["Ba", 0.8128, 0.3399, 0.21], ["Ba", 0.3426, 0.4151, 0.5023], ["O", 0.8613, 0.183, 0.9735], ["Mg", 0.8103, 0.5295, 0.0373], ["O", 0.7081, 0.4025, 0.0271], ["O", 0.4407, 0.0329, 0.1355], ["Mg", 0.1785, 0.6574, 0.8089], ["Ba", 0.9196, 0.7864, 0.9219], ["O", 0.5203, 0.2369, 0.8575], ["O", 0.235, 0.6766, 0.9517], ["Ba", 0.4878, 0.2097, 0.6421], ["O", 0.8545, 0.9557, 0.8129], ["Ba", 0.2784, 0.3542, 0.2373], ["O", 0.8602, 0.1037, 0.6103], ["O", 0.039, 0.3423, 0.6199], ["O", 0.7355, 0.7607, 0.4819], ["O", 0.8165, 0.8348, 0.0824], ["O", 0.4052, 0.2724, 0.3829], ["Ba", 0.7682, 0.1233, 0.4078], ["Ba", 0.7876, 0.0282, 0.0931], ["Ba", 0.5915, 0.9255, 0.5465], ["Ba", 0.1915, 0.8222, 0.0986], ["O", 0.8167, 0.5841, 0.1806], ["Ba", 0.461, 0.887, 0.2629], ["Mg", 0.8966, 0.78, 0.4638], ["O", 0.6102, 0.0023, 0.9677], ["O", 0.6629, 0.9687, 0.3525], ["Mg", 0.5971, 0.4343, 0.5614], ["Mg", 0.929, 0.7148, 0.6468], ["Ba", 0.4017, 0.6273, 0.7], ["O", 0.5636, 0.0254, 0.7253], ["Ba", 0.0491, 0.9887, 0.2762], ["O", 0.9246, 0.4473, 0.9656]]}, "run_times": ["r²SCAN and HSE06 on the channel's crystal in our DFT code (8 atoms): 8 s on 16 vCPUs (Intel Xeon).", "melt and quench of the insulator on the channel with PET-MAD, 10 runs (272 atoms): 622 to 1,940 s each on 16 vCPUs (AMD EPYC, Intel Xeon).", "r²SCAN relaxation of the stack in our DFT code, 10 runs (368 atoms): 231 to 931 s each on 16 vCPUs (AMD EPYC, Intel Xeon).", "melt, quench and vibrations of the glass with PET-MAD, on its energy's gradient, 6 runs (100 atoms): 2,851 to 3,107 s each on 4 vCPUs (AMD EPYC).", "r²SCAN relaxation of the glass in our DFT code, 6 runs (100 atoms): 219 to 589 s each on 16 vCPUs (AMD EPYC).", "levels of the glass in our DFT code, once with HSE06 and twice with dielectric-dependent PBE0, 6 runs (100 atoms): 309 to 844 s each on 16 vCPUs (AMD EPYC, Intel Xeon)."]}